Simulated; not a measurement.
{"formula": "Cs2CeUSe6", "space_group": "Fm-3m", "property": "magnetic ground state among collinear orders", "method": {"name": "r²SCAN+rVV10", "program": "dft", "known_error": "On compounds of Ce, Yb and the actinides in our tests, it told rightly whether a magnet has a net moment or is an antiferromagnet in 29 of 41, and gave moments to 30 of 43 that have no magnetic order. Its competing phases and elements may have used any of our builds. Put on one zero, their energies agreed within 0.13 meV per atom in nine of ten, but about one magnetic run in fifty ended in another state."}, "notes": ["The values leave out spin–orbit coupling.", "r²SCAN leaves the 4f electron of trivalent Ce at the Fermi level, which can make an insulator a metal. A partly filled 4f shell has several states in r²SCAN, and a calculation can end in one that is up to 0.1 eV per atom above the lowest.", "The ground state's two gaps alone don't show whether spin–orbit coupling has inverted the bands.", "With spin–orbit coupling a gap in r²SCAN+rVV10 is usually too narrow, unless the bands are inverted, so it needn't be nearer the real one than the gap without."], "caution": "Some of these results are doubtful; see the notes after them.", "values": {"magnetic_order": "none", "kind_of_order_is_decided_in_this_method": true, "net_moment_μB_per_formula_unit": 0.0}, "structure": {"cell": {"a": 10.968}, "sites": [["Cs", "8c", 0.25, 0.25, 0.25], ["Ce", "4a", 0, 0, 0], ["U", "4b", 0.5, 0.5, 0.5], ["Se", "24e", 0.2568, 0, 0]], "relaxed_in": "r²SCAN+rVV10", "starting_structure": "a calculated one from the Alexandria database"}, "ground_state": {"method": "r²SCAN+rVV10", "program": "dft", "energy_above_hull_meV_per_atom": 66}, "notes_on_the_results": {"notes": ["No lower state came from starting with parallel or opposed spins.", "In r²SCAN+rVV10, a gap as narrow as this crystal's is often half the real one, or less.", "Its Ce comes out tetravalent, with no moment, which is doubtful in a compound without N, O, F or Cl: in our tests Ce was trivalent in all 30 such compounds that had a gap and a measured structure, though most of their formulas ask for that. So the real crystal, if it exists, may have moments on Ce, and then a narrower gap or none, whatever the method's usual error."]}}